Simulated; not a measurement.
{"material": "P6₂22 NbSi₂(10-11) on Pnma Nb₂C(100)", "family": "joints between two conductors", "design": {"substrate": "Nb2C", "film": "NbSi2", "fit": 1}, "method": "One abrupt interface between two stoichiometric slabs in vacuum, at 0 K, with the film strained to the substrate. Indices are on the axes of each space group's standard setting. Each crystal was relaxed beforehand in r²SCAN+rVV10 in VASP. The learned potential PET-MAD ranked its faces and endings, and with D3 chose the arrangement, and but for magnetic metals and some other magnets set the film's thinning and inner displacements and each slab's far face, which DFT holds as they are. r²SCAN+rVV10 in our DFT code (PAW, 480 eV, dipole correction) relaxed up to 6 Å on each side of the interface, and the same atoms of each slab alone, for up to three pairs of endings. The values are those of the pair with the highest work of separation less the cost of its two cuts, which is the potential's less what the bare slabs gain in DFT.", "check_against_measurements": {"summary": "The works were compared with published values for 30 pairs. The 6 pairs of solid elements, whose values rest on estimated surface energies, were 0.27 J/m² off (root mean square), but the 24 of a metal on a carbide, nitride or boride, mostly measured as liquid drops and then raised by 28% (the median by which the solid metals' calculated surface energies exceed their liquids' measured surface tensions), were 1.3 J/m² too high on average, and their differences hardly beat predicting none (1.15 against 1.26 J/m²). The work functions of 41 faces, nearly all of elements, were 0.31 eV off, and 0.11 eV too low on average. Works between other compounds, and the distance, are unchecked. About a fifth of the library was added after this comparison: most of its magnets, ordered alloys and semimetals, every crystal of over 24 atoms, and those with Pr, Nd or a noble gas.", "properties": {"work of separation": {"bar": "missed, with an error in a change of 1.18 J/m², against a bar of 0.45 and 1.44 for predicting no change", "least_change_taken_as_resolved": "1.45 J/m²"}, "contact potential": {"bar": "missed, with an error in a change of 0.41 eV, against a bar of 0.30 and 0.82 for predicting no change", "least_change_taken_as_resolved": "0.45 eV"}}}, "warnings": ["Nothing tests how far the two crystals would react in time, or whether this interface could be grown. Other faces, endings or oxygen contents can give very different values."], "caution": "Some of these results are doubtful; see the notes after them.", "substrate": {"formula": "Nb2C", "space_group": "Pnma", "lattice_lengths_A": [10.951, 3.088, 4.964], "face": "(100)", "cells_in_the_ending": 1, "outer_planes_before_relaxing": "Nb, C at 0.9 Å, Nb at 1.7 Å, Nb at 2.7 Å", "on_the_relaxed_bare_face": "each element's outermost atom lies at a depth of 0.0 Å for Nb and 0.6 Å for C", "bare_work_function_eV": 3.49}, "film": {"formula": "NbSi2", "space_group": "P6_222", "lattice_lengths_A": [4.785, 4.785, 6.576], "face": "(10-11)", "cells_in_the_ending": 1, "outer_planes_before_relaxing": "Si₂, Si at 0.7 Å, NbSi at 1.2 Å, Nb at 1.8 Å", "on_the_relaxed_bare_face": "each element's outermost atom lies at a depth of 0.0 Å for Si and 1.3 Å for Nb", "note": "The lattice lengths are the unstrained crystal's, and the bare levels the strained film's.", "bare_work_function_eV": 5.07}, "fit": "2 cells of NbSi₂(10-11) on 5 of Nb₂C(100), with [1-210] along [001], in 76.6 Å² and 162 atoms; the film is strained by +3.8% and −0.7% in the plane and −0.3% along its normal", "values": {"work_of_separation_J_per_m2": 4.17, "shortest_distance_across_A": 1.96, "contact_potential_eV": 1.59}, "standard_errors": {"work_of_separation_J_per_m2": 0.03, "contact_potential_eV": 0.06, "shortest_distance_across_A": 0.02}, "definitions": {"work_of_separation_J_per_m2": "The energy to part the interface into two relaxed slabs, with the film still strained.", "shortest_distance_across_A": "The shortest distance between an atom of the substrate and one of the film.", "contact_potential_eV": "The film's work function less the substrate's, on the bare faces that join.", "standard_errors": "Rough allowances for tied endings, a field in a slab, charge in r²SCAN's bands or a semimetal's gap on the k-mesh. They aren't statistical, and leave out the method's own error."}, "search": ["the learned potential PET-MAD, with D3's dispersion, relaxed 96 placings of 6 pairs of endings, and has a work of separation of 4.41 J/m² for this one", "Nb₂C ends, before relaxing and in one cell of its face, in Nb, C at 0.9 Å, Nb at 1.7 Å, Nb at 2.7 Å", "NbSi₂ ends, before relaxing and in one cell of its face, in Si₂, Si at 0.7 Å, NbSi at 1.2 Å, Nb at 1.8 Å", "NbSi₂ is chiral, and the search may have laid it in either hand"], "other_endings": ["in the same DFT with NbSi₂ ending in Si, NbSi at 0.5 Å, Nb at 1.1 Å, NbSi at 1.7 Å, which ranks 0.18 J/m² behind: contact potential +1.07 eV and work of separation 3.97 J/m², with a bare work function of 4.56 eV for NbSi₂ and Si–C nearest across (its joined cell's furthest atom, of Si, moved 1.95 Å; less sure, for a rearranged joined cell and the start of a reaction or of mixing)", "in the same DFT with Nb₂C ending in another arrangement of the same planes, which ranks 0.22 J/m² behind: contact potential +1.70 eV and work of separation 4.10 J/m², with a bare work function of 3.37 eV for Nb₂C and Si–C nearest across (its joined cell's furthest atom, of Si, moved 2.47 Å; less sure, for a rearranged joined cell and a rearranged bare slab)", "another pair of endings ties with the first, in this ranking or in the potential's alone, so its values could have come first"], "bonding": "shortest distance across 1.96 Å (Si–C, the film's atom first); contacts within 1.17 times their covalent radii and 0.7 Å of both atoms' shortest: Si–C 5.2 per nm² at 1.96–2.05 Å, Si–Nb 17.0 per nm² at 2.53–2.96 Å, Nb–Nb 6.5 per nm² at 2.77–3.25 Å", "structure": {"cell_A": [[0.0, 4.964, 0.0], [-15.439, 0.0, 0.0], [0.0, 0.0, 43.2]], "symbols": "Nb C Nb Nb C Nb Nb C Nb Nb C Nb Nb C Nb Nb C Nb Nb C Nb Nb C Nb Nb C Nb Nb C Nb Nb C Nb Nb C Nb Nb C Nb Nb C Nb Nb C Nb Nb C Nb Nb C Nb Nb C Nb Nb C Nb Nb C Nb Nb C Nb Nb C Nb Nb C Nb Nb C Nb Nb C Nb Nb C Nb Nb C Nb Nb C Nb Nb C Nb Nb C Nb Si Si Nb Nb Nb Si Si Si Si Si Si Nb Nb Nb Si Si Si Si Si Si Nb Nb Nb Si Si Si Si Si Si Nb Nb Nb Si Si Si Si Si Si Nb Nb Nb Si Si Si Si Si Si Nb Nb Nb Si Si Si Si Si Si Nb Nb Nb Si Si Si Si Si Si Nb Nb Nb Si Si Si Si", "substrate_atoms": 90, "positions_from_the_learned_potential_A": [[-10.03, 3.66, 6.95], [-11.58, 2.4, 7.53], [-10.03, 1.13, 8.39], [-11.58, 3.66, 9.49], [-10.03, 4.94, 10.32], [-11.58, 1.24, 11.15], [-10.04, 3.74, 12.16], [-11.58, 0.05, 13.02], [-10.04, 1.32, 13.89], [-11.58, 3.8, 14.91], [-10.04, 2.53, 15.77], [-11.58, 1.26, 16.63], [-10.03, 3.73, 17.63], [-11.6, 2.43, 18.47], [-10.05, 1.21, 19.37], [-11.58, 3.71, 20.24], [-10.0, 4.87, 21.23], [-11.54, 0.92, 22.35], [-6.94, 3.66, 6.95], [-8.49, 2.4, 7.53], [-6.94, 1.13, 8.39], [-8.49, 3.66, 9.49], [-6.95, 4.94, 10.32], [-8.49, 1.24, 11.15], [-6.95, 3.74, 12.16], [-8.49, 0.05, 13.02], [-6.95, 1.32, 13.89], [-8.49, 3.8, 14.91], [-6.95, 2.53, 15.77], [-8.49, 1.26, 16.63], [-6.94, 3.72, 17.61], [-8.5, 2.46, 18.46], [-6.95, 1.19, 19.26], [-8.45, 3.67, 20.34], [-6.9, 0.0, 21.13], [-8.45, 1.31, 21.98], [-3.86, 3.66, 6.95], [-5.4, 2.4, 7.53], [-3.86, 1.13, 8.39], [-5.4, 3.66, 9.49], [-3.86, 4.94, 10.32], [-5.4, 1.24, 11.15], [-3.86, 3.74, 12.16], [-5.4, 0.05, 13.02], [-3.86, 1.32, 13.89], [-5.4, 3.8, 14.91], [-3.86, 2.53, 15.77], [-5.4, 1.26, 16.63], [-3.85, 3.72, 17.63], [-5.39, 2.46, 18.46], [-3.85, 1.17, 19.31], [-5.38, 3.67, 20.33], [-3.88, 4.86, 21.26], [-5.38, 1.34, 21.91], [-0.77, 3.66, 6.95], [-2.31, 2.4, 7.53], [-0.77, 1.13, 8.39], [-2.31, 3.66, 9.49], [-0.77, 4.94, 10.32], [-2.32, 1.24, 11.15], [-0.77, 3.74, 12.16], [-2.32, 0.05, 13.02], [-0.77, 1.32, 13.89], [-2.32, 3.8, 14.91], [-0.77, 2.53, 15.77], [-2.32, 1.26, 16.63], [-0.77, 3.72, 17.65], [-2.31, 2.44, 18.49], [-0.76, 1.2, 19.34], [-2.31, 3.65, 20.37], [-0.79, 4.95, 21.22], [-2.37, 1.16, 22.01], [-13.12, 3.66, 6.95], [-14.66, 2.4, 7.53], [-13.12, 1.13, 8.39], [-14.66, 3.66, 9.49], [-13.12, 4.94, 10.32], [-14.67, 1.24, 11.15], [-13.12, 3.74, 12.16], [-14.67, 0.05, 13.02], [-13.12, 1.32, 13.89], [-14.67, 3.8, 14.91], [-13.12, 2.53, 15.77], [-14.67, 1.26, 16.63], [-13.15, 3.73, 17.67], [-14.66, 2.46, 18.52], [-13.13, 1.22, 19.46], [-14.75, 3.67, 20.45], [-13.16, 4.84, 21.34], [-14.78, 1.13, 22.35], [-9.18, 0.05, 36.25], [-6.22, 3.68, 35.69], [-11.39, 1.3, 35.69], [-8.51, 2.51, 35.15], [-5.55, 1.27, 34.6], [-10.75, 3.79, 34.92], [-7.8, 0.03, 34.19], [-9.98, 1.21, 33.47], [-4.81, 3.7, 33.44], [-7.0, 2.5, 32.84], [-4.07, 1.36, 32.38], [-9.2, 3.75, 32.32], [-6.28, 0.05, 31.73], [-11.07, 1.28, 31.13], [-8.47, 1.34, 31.12], [-5.57, 2.52, 30.64], [-7.76, 3.69, 30.03], [-10.31, 3.69, 29.98], [-4.78, 0.04, 29.37], [-9.61, 1.35, 28.86], [-7.0, 1.28, 28.84], [-4.06, 2.52, 28.24], [-8.86, 3.75, 27.71], [-6.25, 3.82, 27.67], [-11.11, 2.53, 27.17], [-5.53, 1.21, 26.58], [-8.12, 1.18, 26.54], [-10.37, 0.06, 26.02], [-7.37, 3.72, 25.43], [-4.81, 3.78, 25.27], [-9.63, 2.48, 24.84], [-6.69, 1.25, 24.34], [-4.06, 1.33, 24.23], [-8.94, 4.93, 24.08], [-10.14, 3.31, 22.44], [-6.78, 3.73, 22.72], [-1.46, 2.54, 36.25], [-13.94, 1.2, 35.69], [-3.67, 3.79, 35.69], [-0.79, 0.03, 35.15], [-13.27, 3.76, 34.6], [-3.03, 1.31, 34.92], [-0.08, 2.51, 34.19], [-2.26, 3.69, 33.47], [-12.53, 1.22, 33.44], [-14.72, 0.02, 32.84], [-11.79, 3.84, 32.38], [-1.48, 1.27, 32.32], [-14.0, 2.53, 31.73], [-3.35, 3.77, 31.13], [-0.75, 3.82, 31.12], [-13.29, 0.04, 30.64], [-0.04, 1.21, 30.03], [-2.59, 1.21, 29.98], [-12.5, 2.52, 29.37], [-1.89, 3.83, 28.86], [-14.72, 3.76, 28.84], [-11.81, 0.05, 28.28], [-1.15, 1.29, 27.64], [-13.98, 1.36, 27.61], [-3.37, 0.02, 27.12], [-13.29, 3.72, 26.57], [-0.37, 3.71, 26.49], [-2.58, 2.56, 25.84], [-15.08, 1.37, 25.25], [-12.53, 1.33, 25.34], [-1.85, 0.06, 24.77], [-14.39, 3.86, 24.26], [-11.81, 3.87, 24.37], [-1.15, 2.7, 23.62], [-3.44, 3.65, 22.83], [-12.99, 3.06, 22.29]], "relaxed_positions_A": [[-10.03, 3.66, 6.95], [-11.58, 2.4, 7.53], [-10.03, 1.13, 8.39], [-11.58, 3.66, 9.49], [-10.03, 4.94, 10.32], [-11.58, 1.24, 11.15], [-10.04, 3.74, 12.16], [-11.58, 0.05, 13.02], [-10.04, 1.32, 13.89], [-11.58, 3.8, 14.91], [-10.04, 2.53, 15.77], [-11.58, 1.26, 16.63], [-10.03, 3.71, 17.64], [-11.6, 2.4, 18.48], [-10.06, 1.15, 19.38], [-11.59, 3.65, 20.27], [-10.0, 4.84, 21.22], [-11.58, 0.85, 22.32], [-6.94, 3.66, 6.95], [-8.49, 2.4, 7.53], [-6.94, 1.13, 8.39], [-8.49, 3.66, 9.49], [-6.95, 4.94, 10.32], [-8.49, 1.24, 11.15], [-6.95, 3.74, 12.16], [-8.49, 0.05, 13.02], [-6.95, 1.32, 13.89], [-8.49, 3.8, 14.91], [-6.95, 2.53, 15.77], [-8.49, 1.26, 16.63], [-6.94, 3.71, 17.62], [-8.5, 2.43, 18.48], [-6.95, 1.15, 19.31], [-8.43, 3.64, 20.36], [-6.9, -0.04, 21.21], [-8.48, 1.27, 22.03], [-3.86, 3.66, 6.95], [-5.4, 2.4, 7.53], [-3.86, 1.13, 8.39], [-5.4, 3.66, 9.49], [-3.86, 4.94, 10.32], [-5.4, 1.24, 11.15], [-3.86, 3.74, 12.16], [-5.4, 0.05, 13.02], [-3.86, 1.32, 13.89], [-5.4, 3.8, 14.91], [-3.86, 2.53, 15.77], [-5.4, 1.26, 16.63], [-3.85, 3.7, 17.62], [-5.4, 2.43, 18.47], [-3.86, 1.16, 19.33], [-5.38, 3.66, 20.34], [-3.88, 4.86, 21.27], [-5.38, 1.32, 21.96], [-0.77, 3.66, 6.95], [-2.31, 2.4, 7.53], [-0.77, 1.13, 8.39], [-2.31, 3.66, 9.49], [-0.77, 4.94, 10.32], [-2.32, 1.24, 11.15], [-0.77, 3.74, 12.16], [-2.32, 0.05, 13.02], [-0.77, 1.32, 13.89], [-2.32, 3.8, 14.91], [-0.77, 2.53, 15.77], [-2.32, 1.26, 16.63], [-0.76, 3.7, 17.65], [-2.31, 2.43, 18.5], [-0.76, 1.17, 19.36], [-2.32, 3.65, 20.37], [-0.81, 4.93, 21.26], [-2.37, 1.17, 22.03], [-13.12, 3.66, 6.95], [-14.66, 2.4, 7.53], [-13.12, 1.13, 8.39], [-14.66, 3.66, 9.49], [-13.12, 4.94, 10.32], [-14.67, 1.24, 11.15], [-13.12, 3.74, 12.16], [-14.67, 0.05, 13.02], [-13.12, 1.32, 13.89], [-14.67, 3.8, 14.91], [-13.12, 2.53, 15.77], [-14.67, 1.26, 16.63], [-13.14, 3.7, 17.66], [-14.66, 2.43, 18.54], [-13.12, 1.16, 19.45], [-14.76, 3.65, 20.49], [-13.19, 4.79, 21.35], [-14.8, 1.12, 22.39], [-9.19, 0.07, 36.33], [-6.24, 3.7, 35.77], [-11.41, 1.32, 35.77], [-8.53, 2.53, 35.24], [-5.57, 1.29, 34.69], [-10.76, 3.8, 35.01], [-7.81, 0.04, 34.28], [-10.0, 1.22, 33.56], [-4.82, 3.71, 33.52], [-7.01, 2.52, 32.93], [-4.09, 1.37, 32.47], [-9.21, 3.77, 32.41], [-6.29, 0.06, 31.81], [-11.08, 1.3, 31.22], [-8.49, 1.36, 31.21], [-5.58, 2.53, 30.72], [-7.77, 3.71, 30.12], [-10.32, 3.71, 30.07], [-4.79, 0.05, 29.46], [-9.62, 1.37, 28.95], [-7.02, 1.3, 28.93], [-4.08, 2.53, 28.34], [-8.89, 3.75, 27.77], [-6.27, 3.83, 27.75], [-11.14, 2.53, 27.26], [-5.54, 1.2, 26.65], [-8.14, 1.18, 26.62], [-10.41, 0.05, 26.08], [-7.39, 3.68, 25.5], [-4.82, 3.82, 25.33], [-9.67, 2.48, 24.92], [-6.69, 1.24, 24.4], [-4.09, 1.38, 24.31], [-8.94, 4.96, 24.17], [-10.08, 3.34, 22.49], [-6.68, 3.68, 22.76], [-1.47, 2.55, 36.33], [-13.96, 1.21, 35.77], [-3.69, 3.8, 35.77], [-0.81, 0.05, 35.24], [-13.28, 3.77, 34.69], [-3.04, 1.32, 35.01], [-0.09, 2.52, 34.28], [-2.28, 3.7, 33.56], [-12.54, 1.23, 33.52], [-14.73, 0.03, 32.93], [-11.81, 3.85, 32.47], [-1.49, 1.29, 32.41], [-14.01, 2.54, 31.81], [-3.36, 3.78, 31.22], [-0.77, 3.84, 31.21], [-13.3, 0.05, 30.72], [-0.05, 1.22, 30.12], [-2.6, 1.22, 30.07], [-12.51, 2.53, 29.46], [-1.9, 3.85, 28.95], [-14.74, 3.78, 28.93], [-11.83, 0.06, 28.36], [-1.16, 1.32, 27.71], [-13.99, 1.39, 27.7], [-3.39, 0.04, 27.2], [-13.31, 3.72, 26.64], [-0.41, 3.75, 26.56], [-2.59, 2.6, 25.91], [-15.11, 1.44, 25.32], [-12.54, 1.35, 25.39], [-1.88, 0.09, 24.82], [-14.37, 3.93, 24.3], [-11.79, 3.9, 24.39], [-1.15, 2.71, 23.69], [-3.43, 3.64, 22.85], [-12.98, 3.04, 22.38]], "largest_force_eV_per_A": 0.048}, "notes_on_the_results": {"warnings": ["The joined cell has rearranged, moving an atom of Si in NbSi₂ by 2.4 Å, and another search could end elsewhere.", "Alone, the slab of NbSi₂ has rearranged, moving an atom of Si by 1.2 Å. Its bare levels are that slab's, and the work is measured against it."]}, "run_times": ["structure search with the learned potential PET-MAD and D3 (162 atoms): 723 s on 16 vCPUs (AMD EPYC).", "r²SCAN+rVV10 relaxation of a slab in our DFT code, 5 runs (72 to 162 atoms): 105 to 984 s each on 16 vCPUs (AMD EPYC, Intel Xeon).", "r²SCAN+rVV10 single point of a slab in our DFT code, 6 runs (72 to 162 atoms): 49 to 549 s each on 16 vCPUs (AMD EPYC, Intel Xeon).", "r²SCAN+rVV10 relaxation of a slab in our DFT code, 2 runs (90 atoms): 394 to 407 s each on 16 vCPUs (AMD EPYC).", "r²SCAN+rVV10 single point of a slab in our DFT code (90 atoms): 524 s on 16 vCPUs (Intel Xeon)."]}